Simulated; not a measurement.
{"formula": "Cu3(TeO3)2Br2", "space_group": "C2/m", "property": "altermagnetism and spin splitting", "method": {"name": "r²SCAN+U+rVV10 (U = 3 eV on Cu)", "program": "dft", "known_error": "Its classing of a given order agreed with a second analysis for all 137 antiferromagnets in our tests, so it is as sure as the calculated order and structure."}, "notes": ["The values leave out spin–orbit coupling.", "The remaining notes are on the crystal's structure and ground state.", "In our tests on ten oxides and oxychlorides of divalent Cu, the gap in r²SCAN with a U missed measured ones by 0.4 eV on average, and was from 1.0 too narrow to 0.4 too wide.", "r²SCAN+U+rVV10 can choose the wrong magnetic order, or give one to a crystal that really has none."], "values": {"is_altermagnet": false, "largest_spin_moment_within_a_sphere_μB": 0.68}, "structure": {"cell": {"a": 9.301, "b": 6.258, "c": 8.145, "beta": 108.22}, "sites": [["Cu", "2a", 0, 0, 0], ["Cu", "4i", 0.4149, 0, 0.138], ["Te", "4i", 0.1603, 0, 0.7359], ["Br", "4i", 0.2883, 0, 0.3613], ["O", "4i", 0.3601, 0, 0.871], ["O", "8j", 0.0833, 0.1961, 0.8682]], "relaxed_in": "r²SCAN+U+rVV10 (U = 3 eV on Cu)", "starting_structure": "a measured one from the Crystallography Open Database"}, "ground_state": {"method": "r²SCAN+U+rVV10", "program": "dft", "energy_above_hull_meV_per_atom": 12, "magnetic_order": "antiferromagnetic"}, "notes_on_the_results": {"notes": ["In the calculated order, spins are parallel out to 3.13 Å, and opposed in all of the Cu1–Cu2 pairs at 3.50 Å and in none at 3.67 Å. An element's sites are numbered as they come in the structure. The real crystal's pattern can be another.", "It isn't an altermagnet, since a translation takes one spin's atoms to the other's, which makes the two spins' bands the same at every k-point. None of the orders that were searched is one."]}}